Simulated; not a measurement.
{"material": "amorphous Ge₁₃S₆₄Se₂₃", "family": "infrared chalcogenide glasses", "design": {"base": "S", "second": "Ge", "second_percent": 13, "third": "Se", "third_percent": 23, "fourth": null, "fourth_percent": 0}, "nominal_atomic_percent": {"Ge": 13.0, "S": 64.0, "Se": 23.0}, "method": "One cell of this glass, which learned potentials quenched from the melt and DFT then relaxed. One cell's values scatter about the glass's. The melts were cooled under a load, which was chosen to bring six trial glasses near their measured densities. So fast a quench leaves more disorder than a real glass has, and the composition may really crystallise or unmix. VASP then calculated the cells in r²SCAN+rVV10 at one k-point, without spin. A cell counts as relaxed if no force is over 0.15 eV/Å. A learned potential proposes how the ions follow a strain or a field, and directions in which it slides are pinned. That can leave one cell's modulus a fifth too high. The moduli are Voigt's averages, an upper bound. Neighbours are counted within 0.4 Å of the sum of their covalent radii but not across four-membered rings, and their means are over the atoms. The mean bond length averages each kind of bond's median. The formation energy is from the elements' crystals and molecules, whose runs had their own cutoff and k-meshes, with no correction. The electrons' responses are plain r²SCAN's. The spectrum is of independent electrons on a finer mesh, with the empty bands raised by HSE06's shift. Tauc's line is fitted where α is 100,000 to 400,000 per cm. The index is at 1550 nm, from that spectrum alone. The index leaves out the defects' absorption, below the Tauc gap or under 0.25 eV in r²SCAN. A nearly gapless cell's index can be a fifth from the others'.", "check_against_measurements": {"summary": "Against measurements on chalcogenide films and glasses, this method's mean error, and its root-mean-square error in a change, were: density 3% low and 4% (32 cases, and 1 with no value); Young's modulus 14% low and 20% (32 cases); index 7% high and 11% (18 cases); dielectric constant κ 4% high and 24% (8 cases, and 2 with no value); Tauc gap 22% low and 29% (27 cases). Over amorphous materials of all sorts, they were 1% high and 2% for 50 bond lengths, and 1% high and 13% for 53 coordination numbers. Between like materials the Tauc gap did no better than predicting no change. There were too few cases to judge dielectric constant κ. No formation energy or thermal conductivity was compared.", "properties": {"density": {"bar": "met", "least_change_taken_as_resolved": "10%"}, "Young's modulus": {"bar": "missed, with an error in a change of 20%, against a bar of 13% and 44% for predicting no change", "least_change_taken_as_resolved": "22%"}, "refractive index": {"bar": "missed, with an error in a change of 11%, against a bar of 3.5% and 22% for predicting no change", "least_change_taken_as_resolved": "13%"}, "mean bond length": {"bar": "missed, with an error in a change of 2.7% among films, against a bar of 2% and 22% for predicting no change", "least_change_taken_as_resolved": "4%"}, "mean coordination number": {"bar": "missed, with an error in a change of 13% (15% among films), against a bar of 10% and 69% for predicting no change", "least_change_taken_as_resolved": "17%"}}, "failed": {"Tauc gap, between like materials": "an error in a change of 29%, against a bar of 9% and 24% for predicting no change"}}, "atoms_in_the_cell": {"Ge": 13, "S": 64, "Se": 23}, "density_g_per_cm3": 2.838, "youngs_modulus_gpa": 10.67, "mean_coordination": 2.26, "mean_bond_length_angstrom": 2.204, "formation_energy_ev_per_atom": -0.043, "bulk_modulus_gpa": 9.402, "shear_modulus_gpa": 4.07, "failures": [], "structure_from_the_learned_potential": {"cubic_cell_side_angstrom": 14.259, "positions_angstrom": {"Ge": [[9.44, 9.628, 3.517], [13.857, 12.24, 6.105], [10.209, 3.349, 7.098], [6.173, 8.283, 2.921], [7.411, 14.048, 9.654], [0.953, 10.784, 8.91], [12.359, 0.892, 6.652], [1.247, 7.44, 9.364], [2.449, 10.987, 13.281], [5.657, 13.776, 3.815], [5.335, 1.77, 9.257], [6.765, 10.735, 5.471], [3.399, 12.996, 0.915]], "S": [[6.966, 1.686, 10.796], [6.574, 12.399, 10.896], [7.379, 12.799, 4.88], [3.661, 1.898, 4.891], [8.064, 11.571, 13.903], [10.866, 1.094, 4.958], [2.829, 4.329, 11.519], [8.01, 8.983, 1.899], [0.092, 1.261, 5.706], [4.583, 7.944, 1.387], [5.061, 6.786, 10.348], [11.601, 12.364, 0.233], [2.053, 11.221, 1.206], [12.083, 4.006, 2.692], [6.211, 0.247, 7.841], [5.16, 9.293, 14.116], [0.841, 12.268, 10.596], [5.972, 4.981, 10.095], [3.607, 12.86, 12.962], [12.979, 10.371, 5.311], [2.512, 5.8, 8.53], [10.172, 7.266, 12.375], [1.418, 6.12, 0.802], [1.575, 11.883, 7.079], [10.484, 6.632, 7.458], [5.609, 2.537, 4.951], [11.59, 4.106, 12.394], [10.445, 12.937, 10.62], [0.647, 0.327, 0.623], [2.606, 5.632, 4.089], [8.659, 4.167, 3.123], [8.882, 4.179, 8.682], [9.189, 1.711, 5.979], [12.567, 2.149, 2.174], [8.21, 5.777, 4.34], [11.256, 8.101, 1.408], [5.189, 9.815, 4.222], [13.715, 7.785, 8.051], [9.803, 3.002, 12.155], [10.135, 11.76, 3.159], [11.602, 0.092, 11.507], [3.883, 14.119, 5.196], [1.188, 6.617, 5.213], [6.303, 1.592, 3.253], [3.642, 9.12, 12.798], [11.811, 2.322, 8.24], [6.247, 6.29, 4.001], [0.495, 10.974, 12.156], [9.508, 13.748, 8.968], [2.536, 9.279, 9.258], [0.798, 2.637, 8.894], [8.581, 6.049, 7.839], [8.625, 9.498, 5.595], [2.053, 1.075, 8.482], [13.743, 6.382, 0.32], [6.358, 8.186, 9.571], [13.155, 8.363, 0.843], [11.893, 11.624, 2.138], [11.116, 8.13, 3.492], [5.724, 8.522, 7.642], [7.609, 5.857, 0.054], [9.148, 10.31, 12.839], [2.475, 0.614, 1.67], [12.44, 13.123, 7.574]], "Se": [[5.554, 12.621, 1.773], [5.685, 10.77, 7.595], [7.399, 13.366, 12.72], [0.672, 4.855, 11.565], [1.551, 4.616, 2.462], [13.091, 9.672, 9.008], [0.393, 9.872, 3.949], [1.891, 8.707, 5.289], [14.135, 13.797, 4.328], [3.309, 2.997, 13.215], [11.098, 5.209, 5.84], [4.54, 4.17, 0.532], [5.201, 3.921, 8.237], [10.188, 4.656, 1.612], [0.708, 7.188, 11.659], [11.433, 10.803, 13.001], [1.114, 4.386, 7.558], [14.021, 2.263, 0.355], [10.452, 1.17, 13.116], [11.223, 5.8, 11.093], [6.783, 3.869, 13.983], [7.986, 6.919, 12.383], [3.381, 0.847, 10.228]]}}, "structure_relaxed_by_dft": {"cubic_cell_side_angstrom": 14.12, "positions_angstrom": {"Ge": [[9.361, 9.542, 3.522], [13.768, 12.136, 6.038], [10.075, 3.359, 6.966], [6.081, 8.222, 2.9], [7.329, 13.875, 9.543], [0.966, 10.748, 8.827], [12.218, 0.895, 6.575], [1.247, 7.4, 9.328], [2.423, 10.881, 13.117], [5.627, 13.66, 3.792], [5.241, 1.743, 9.171], [6.689, 10.648, 5.46], [3.391, 12.878, 0.929]], "S": [[6.901, 1.655, 10.69], [6.524, 12.204, 10.805], [7.35, 12.701, 4.879], [3.601, 1.917, 4.803], [8.033, 11.466, 13.828], [10.717, 0.998, 4.871], [2.795, 4.285, 11.414], [7.949, 8.872, 1.892], [0.077, 1.302, 5.602], [4.573, 7.848, 1.291], [4.957, 6.698, 10.28], [11.515, 12.259, 0.241], [2.086, 11.062, 1.206], [11.965, 3.948, 2.68], [6.056, 0.18, 7.758], [5.18, 9.257, 13.957], [0.778, 12.241, 10.513], [5.906, 4.915, 9.958], [3.557, 12.779, 12.82], [12.876, 10.254, 5.26], [2.512, 5.749, 8.482], [10.068, 7.21, 12.261], [1.439, 5.928, 0.807], [1.651, 11.802, 6.982], [10.501, 6.601, 7.332], [5.523, 2.571, 4.877], [11.487, 4.073, 12.314], [10.337, 12.753, 10.466], [0.651, 0.332, 0.511], [2.587, 5.465, 4.12], [8.539, 4.141, 3.091], [8.807, 4.242, 8.577], [9.053, 1.714, 5.851], [12.373, 2.06, 2.141], [8.104, 5.735, 4.324], [11.147, 7.972, 1.383], [5.096, 9.773, 4.187], [13.615, 7.737, 7.971], [9.701, 2.968, 12.102], [10.048, 11.678, 3.151], [11.486, 0.073, 11.329], [3.83, 13.997, 5.137], [1.176, 6.515, 5.19], [6.27, 1.607, 3.21], [3.708, 9.085, 12.585], [11.658, 2.332, 8.155], [6.137, 6.242, 3.989], [0.429, 10.931, 12.045], [9.405, 13.563, 8.807], [2.541, 9.248, 9.251], [0.738, 2.634, 8.852], [8.591, 6.137, 7.761], [8.516, 9.355, 5.584], [1.988, 1.091, 8.383], [13.633, 6.259, 0.345], [6.254, 8.089, 9.521], [13.042, 8.237, 0.805], [11.825, 11.512, 2.14], [11.046, 8.065, 3.484], [5.596, 8.468, 7.597], [7.554, 5.76, 0.058], [9.106, 10.201, 12.779], [2.427, 0.631, 1.655], [12.365, 12.999, 7.538]], "Se": [[5.56, 12.511, 1.749], [5.578, 10.716, 7.568], [7.24, 13.22, 12.639], [0.64, 4.81, 11.456], [1.545, 4.444, 2.487], [12.967, 9.636, 8.882], [0.401, 9.77, 3.866], [1.902, 8.591, 5.209], [13.968, 13.682, 4.24], [3.267, 2.922, 13.083], [10.989, 5.157, 5.665], [4.556, 4.002, 0.579], [5.132, 3.865, 8.101], [10.102, 4.629, 1.605], [0.639, 7.152, 11.605], [11.383, 10.708, 12.863], [1.072, 4.362, 7.513], [13.823, 2.239, 0.332], [10.354, 1.091, 12.973], [11.097, 5.731, 10.974], [6.767, 3.744, 13.848], [7.898, 6.838, 12.247], [3.286, 0.82, 10.145]]}}, "run_times": ["melt and quench on a learned NEP in LAMMPS, and an anneal on PET-MAD-S 1.6, 6 runs (100 atoms): 1,161 to 1,206 s each on 4 vCPUs (AMD EPYC).", "r²SCAN+rVV10 relaxation in VASP, 6 runs (100 atoms): 312 to 2,002 s each on 16 vCPUs (AMD EPYC, Intel Xeon).", "r²SCAN response to a field in VASP, 4 runs (100 atoms): 1,005 to 2,831 s each on 16 vCPUs (AMD EPYC, Intel Xeon).", "r²SCAN+rVV10 force constants in VASP, 4 runs (100 atoms): 421 to 853 s each on 16 vCPUs (AMD EPYC, Intel Xeon).", "r²SCAN+rVV10 elastic constants in VASP, 6 runs (100 atoms): 709 to 1,037 s each on 16 vCPUs (AMD EPYC, Intel Xeon).", "HSE06 levels in VASP, 4 runs (100 atoms): 95 to 291 s each on 16 vCPUs (AMD EPYC).", "r²SCAN optical spectrum in VASP, 4 runs (100 atoms): 483 to 929 s each on 16 vCPUs (AMD EPYC, Intel Xeon)."]}